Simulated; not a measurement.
{"formula": "Ca2TiIr4Si3", "space_group": "P-4m2", "property": "electric field gradients and quadrupole couplings", "method": {"name": "r²SCAN", "program": "dft", "known_error": "These runs use's own PAW data, which differ from the ground state's."}, "notes": ["The gradients are for atoms at rest. Vzz is the tensor's principal value of largest size. A coupling is the size of eQVzz/h, for the isotope's tabulated quadrupole moment Q (Stone, IAEA, INDC(NDS)-0833, 2021). A site's number counts its element's sites in the structure's order.", "Spin–orbit coupling is left out, which can move the gradients at and beside Ir. In our tests it moved some heavy elements' by next to nothing, and Bi's in Bi₂Se₃ by over half."], "caution": "Some of these results are doubtful; see the notes after them.", "values": {"sites": {"Ca": {"Vzz_1e21_V_per_m2": 0.97, "asymmetry": 0.15, "isotope": "43Ca", "quadrupole_coupling_size_MHz": 0.952, "highest_NQR_line_MHz": 0.204}, "Ti": {"Vzz_1e21_V_per_m2": 0.85, "asymmetry": 0.0, "isotope": "49Ti", "quadrupole_coupling_size_MHz": 5.06, "highest_NQR_line_MHz": 1.08}, "Ir1": {"Vzz_1e21_V_per_m2": 22.7, "asymmetry": 0.0, "Vzz_axis": "along c", "isotope": "191Ir", "quadrupole_coupling_size_MHz": 447, "highest_NQR_line_MHz": 223}, "Ir2": {"Vzz_1e21_V_per_m2": 19.4, "asymmetry": 0.0, "Vzz_axis": "along c", "isotope": "191Ir", "quadrupole_coupling_size_MHz": 382, "highest_NQR_line_MHz": 191}, "Ir3": {"Vzz_1e21_V_per_m2": 31.9, "asymmetry": 0.9, "Vzz_axis": "at right angles to c", "isotope": "191Ir", "quadrupole_coupling_size_MHz": 629, "highest_NQR_line_MHz": 354}, "Si1": {"Vzz_1e21_V_per_m2": -0.39, "asymmetry": 0.0}, "Si2": {"Vzz_1e21_V_per_m2": -2.01, "asymmetry": 0.07}}}, "structure": {"cell": {"a": 4.07, "c": 10.377}, "sites": [["Ca", "2g", 0, 0.5, 0.2595], ["Ti", "1a", 0, 0, 0], ["Ir", "1c", 0.5, 0.5, 0.5], ["Ir", "1d", 0, 0, 0.5], ["Ir", "2g", 0, 0.5, 0.8604], ["Si", "1b", 0.5, 0.5, 0], ["Si", "2g", 0, 0.5, 0.6226]], "relaxed_in": "r²SCAN", "starting_structure": "a calculated one from the Alexandria database"}, "ground_state": {"method": "r²SCAN", "program": "dft", "energy_above_hull_meV_per_atom": 0, "magnetic_order": "none"}, "notes_on_the_results": {"notes": ["By Löwdin's projections in the DFT code, Ir1's d orbitals hold 8.14 electrons, and dxy + dx²−y² − (dxz + dyz)/2 − dz² is −0.24, with z along the axis of Vzz; Ir2's d orbitals hold 8.13 electrons, and dxy + dx²−y² − (dxz + dyz)/2 − dz² is −0.22, with z along the axis of Vzz; Ir3's d orbitals hold 8.14 electrons, and dxy + dx²−y² − (dxz + dyz)/2 − dz² is −0.06, with z along the axis of Vzz. These counts move charge from anions to cations, so they compare only between sites with like neighbours, and to about 0.03 electron. A positive imbalance makes Vzz more positive, but uneven p orbitals, which aren't counted, often outweigh it.", "The gradient at Ir1, Ir2 and Ir3 is less sure than the known error says.", "At Ca, Ti, Si1 and Si2, a coarser mesh of k-points may change the gradient by up to a quarter, or by 0.04 × 10²¹ V/m² where it is small.", "Where the asymmetry is near 1, Vzz's sign and axis say little."]}, "run_times": {"this_property": ["r²SCAN single point with electric field gradients (10 atoms, 2,250 k-points): 3.5 min on 4 vCPUs (Intel Xeon).", "r²SCAN single point with electric field gradients on a coarser k-mesh as a check (10 atoms, 1,152 k-points): 38 s on 4 vCPUs (Intel Xeon).", "r²SCAN single point (10 atoms, 486 k-points): 32 s on 4 vCPUs (AMD EPYC).", "Together these used 19 vCPU-minutes."]}}